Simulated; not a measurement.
{"material": "amorphous Si₈₂Al₁₈ oxynitride with 68% N", "nominal_atomic_percent": {"Al": 7.42, "N": 39.96, "O": 18.81, "Si": 33.81}, "how_its_cells_were_made": "The learned potential PET-MAD-S 1.6 cooled 6 melts of about 98 atoms (starting temperature 3700 to 4000 K) at 82 to 89 K/ps, with its pressure corrected to DFT's, to 45% of their starting temperature, and then to 300 K in a few ps. VASP, in r²SCAN+rVV10 without spin, then relaxed each glass's atoms and volume at 0 K. Springs kept the hot anions from pairing. So fast a quench leaves more disorder than a real glass has, and the composition may really crystallise or unmix.", "cell": "Number 3 of 6. One cell's values scatter about the glass's.", "atoms_in_the_cell": {"Al": 8, "N": 40, "O": 20, "Si": 34}, "structure": {"method": "A learned potential's quench, last relaxed in r²SCAN+rVV10 by our DFT code.", "cubic_cell_side_angstrom": 10.506, "positions_angstrom": {"Al": [[2.59, 4.03, 0.65], [0.01, 7.37, 3.6], [4.16, 9.32, 1.61], [1.57, 4.98, 7.26], [8.73, 1.32, 8.56], [4.85, 1.39, 5.01], [4.97, 9.98, 9.82], [2.79, 9.37, 4.22]], "N": [[7.34, 4.75, 0.21], [0.57, 0.48, 5.99], [2.76, 5.95, 0.58], [0.18, 7.31, 1.73], [4.23, 7.53, 6.71], [1.94, 4.89, 5.52], [8.42, 5.41, 7.95], [10.42, 0.48, 8.87], [2.11, 6.48, 8.11], [7.37, 5.4, 3.02], [5.05, 0.49, 0.92], [0.78, 10.11, 1.1], [2.17, 0.8, 3.79], [3.64, 10.32, 5.68], [5.3, 1.31, 3.3], [3.38, 2.63, 5.01], [6.11, 3.05, 1.31], [7.13, 0.44, 8.08], [8.54, 2.52, 7.18], [1.99, 6.04, 3.17], [0.92, 4.46, 1.33], [7.58, 8.14, 7.13], [0.77, 9.05, 4.07], [8.84, 3.14, 2.05], [10.06, 0.65, 3.35], [3.27, 3.38, 9.53], [2.07, 9.25, 7.71], [8.55, 7.06, 9.68], [3.93, 4.69, 7.23], [5.97, 3.23, 8.79], [6.41, 7.55, 4.55], [2.23, 1.57, 7.4], [8.28, 4.28, 5.48], [3.33, 2.86, 1.97], [4.86, 6.56, 2.05], [4.72, 5.93, 9.3], [6.01, 2.14, 6.18], [4.46, 5.48, 4.62], [9.0, 7.08, 4.71], [4.18, 8.46, 0.03]], "O": [[5.61, 9.19, 2.66], [4.58, 1.11, 8.61], [8.62, 9.63, 5.17], [2.71, 9.33, 2.48], [1.19, 3.23, 3.61], [0.13, 4.14, 7.37], [6.75, 8.98, 9.72], [9.72, 4.32, 10.02], [10.23, 7.62, 7.51], [9.04, 9.2, 0.51], [0.31, 2.12, 0.51], [7.69, 0.52, 2.17], [5.06, 9.38, 8.02], [3.73, 7.79, 4.21], [10.18, 5.3, 3.75], [7.29, 7.61, 1.57], [7.96, 1.88, 4.34], [2.37, 0.87, 9.93], [0.77, 8.16, 9.81], [8.05, 2.09, 9.99]], "Si": [[3.08, 1.84, 8.84], [8.57, 5.45, 4.29], [6.02, 1.75, 7.85], [8.73, 7.1, 7.96], [1.03, 10.35, 2.77], [2.57, 2.41, 3.41], [4.58, 4.25, 8.81], [3.67, 6.31, 3.28], [3.78, 6.34, 7.89], [8.71, 1.59, 2.92], [1.35, 6.07, 1.5], [8.51, 5.34, 9.67], [0.07, 8.62, 0.67], [4.9, 7.07, 5.23], [7.63, 2.65, 5.72], [1.05, 0.27, 7.62], [6.45, 6.89, 2.77], [2.23, 1.17, 5.66], [9.08, 4.12, 7.04], [4.18, 6.79, 0.3], [1.17, 7.86, 8.29], [7.39, 4.15, 1.84], [0.77, 0.74, 10.36], [6.77, 9.33, 8.06], [4.83, 2.06, 1.81], [3.68, 9.19, 7.03], [6.14, 0.17, 2.36], [6.86, 3.14, 10.24], [10.12, 10.22, 4.79], [3.55, 4.34, 5.57], [10.12, 3.52, 0.9], [1.18, 4.78, 4.04], [7.88, 8.15, 5.35], [7.86, 8.18, 0.19]]}}, "density": {"method": "The volume that VASP's r²SCAN+rVV10 gave after the learned potential's quench.", "known_error": "It was 4% from the measured density (root mean square) in 45 oxide glasses and dense films.", "g_per_cm3": 2.94}, "thermal_conductivity": {"method": "Calculated by the harmonic theory of Allen and Feldman, in r²SCAN+rVV10 without spin, by our plane-wave PAW DFT code. That relaxed the cell's atoms again at its volume, to 0.003 eV/Å, and found its force constants by perturbation theory, at 500 eV and Γ. They were interpolated to 4×4×4 wavevectors, with the long-ranged forces of the Born charges. A mode's diffusivity sums its couplings to the others by the heat flux, and we gave that sum's delta function a Gaussian's standard deviation of 1.7 meV, which is four spacings of the lower half of the modes. The modes have Bose–Einstein statistics, and the structure is frozen at every temperature. Anharmonicity, the long free paths of sound waves, any electrons' heat and a film's interfaces are left out.", "known_error": "It usually reads low, and it failed its check on films. For about 55 bulk oxide glasses at room temperature, it gave a median 0.8 of the measured value, and 0.65 to 1.1 for eight in ten. About a quarter of those were measured as diffusivities, which we multiplied by our own heat capacities. For 19 oxide and nitride films the median was 0.8 too, but that range was 0.5 to 1.6, and it predicted the changes between one laboratory's films no better than assuming none. In–Zn and In–Ga–Zn oxides read 0.45 to 0.75, and no oxide of Hf or Zr could be checked. Other temperatures are nearly unchecked, and the cold values can be much lower still, as Si₃N₄'s was at 100 K.", "cautions": ["Some of these results are doubtful; see the notes after them."], "at_300_k_w_per_m_k": 1.3, "along_x_y_and_z_at_300_k_w_per_m_k": [1.23, 1.27, 1.39], "by_temperature_w_per_m_k": {"100 K": 0.484, "150 K": 0.772, "200 K": 0.997, "250 K": 1.17, "300 K": 1.3, "400 K": 1.47, "500 K": 1.58, "600 K": 1.65}, "notes_on_the_results": {"cautions": ["In this cell, halving or doubling the Gaussian changes the value at 100 K by 13%."]}}, "dielectric_response": {"method": "Perturbation theory in r²SCAN+rVV10 by our DFT code, on a shifted 2×2×2 mesh, with the ions' part from the harmonic modes at Γ. One soft mode can dominate that part in a cell.", "known_error": "These weren't themselves checked against measurements. In 356 oxide cells both constants were a median 2% above those of a method in VASP, whose static constant erred by about 25% against measured oxides. That one was 1.6 to 1.8 times too high for five of nine films with much La or Zr, and only 0.4 to 0.6 of the four highest measured constants, those of Nb₂O₅, SrTa₂O₆, LaLuO₃ and a bismuth borate.", "electronic_dielectric_constant": 3.54, "static_dielectric_constant": 7.92, "mean_born_charges_e": {"Al": 2.77, "N": -2.31, "O": -2.0, "Si": 3.24}}, "run_times": ["r²SCAN+rVV10 relaxation, perturbation theory with a field and Allen–Feldman sums in our DFT code (102 atoms): 340 s on 16 vCPUs (AMD EPYC)."]}